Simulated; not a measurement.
{"reaction": "[BMe2(OAc)]2 → 2 BMe2(OAc)", "what": "Splitting the dimer of (acetato)dimethylborane, in the gas", "ligands": {"Me": "methyl", "OAc": "acetato"}, "about": "Each species is calculated as one uncharged molecule in vacuum, in its lowest form found, whatever its form in a real solid, liquid or vapour. Molecules are chosen to fill series, and some have never been made.", "series": ["Splitting the dimer of MMe2(OAc), in the gas", "Splitting the dimer of BMe2Z, in the gas"], "method": {"program": "The DFT code, in Gaussian basis sets, with all electrons and scalar relativity (X2C).", "structures": "Shapes, conformers and spins were searched with the learned potential OrbMol-v2. The lowest few of each spin were then relaxed in PBE0-D3(BJ), which also gave the harmonic vibrations. That used x2c-TZVPPall on C and H, and the energies' basis on other atoms.", "energies": "Single points on those structures, each with a search for lower electronic states, in x2c-TZVPPall (quadruple zeta from K on) with added diffuse functions, and with no counterpoise correction. Open shells are unrestricted, and so is a singlet where that lowers it. Each species has the spin that is lowest in ωB97M-V, which is the main method. ωB97M(2) is a double hybrid.", "CCSD(T)": "On restricted Hartree–Fock orbitals, in x2c-TZVPPall, plus MP2's change on going to x2c-QZVPPall with added diffuse functions. Hf to Hg instead have cc-pwCVTZ-PP and cc-pwCVQZ-PP, with core potentials. The valence is correlated, with any shells just under it, and the rest is frozen. It isn't extrapolated to a complete basis.", "thermal_terms": "An ideal gas at 1 bar, of rigid rotors with PBE0-D3(BJ)'s unscaled harmonic vibrations. The entropy of modes under about 100 cm⁻¹ is damped by Grimme's formula. Only one conformer counts, so entropies and free energies of floppy molecules are rough. All the methods share these terms, and the spin–orbit shift.", "charges_and_bond_orders": "Intrinsic charges and spin populations come from the DFT code's own form of intrinsic atomic orbitals, and bond orders are Wiberg–Mayer indices in similar orbitals.", "spin_orbit_coupling": "Only degenerate radicals' first-order lowering is counted, from their PBE0 orbitals, or for a free atom from the DFT code's built-in PBE atom."}, "check_against_measurements": "This reaction counts as unchecked, as the check had too few cases like it. On 20 measured enthalpies of splitting dimers (halides of Li, Na, K, Al, Ga, In, Sn and Fe, and Al2Me6), ωB97M-V is off by a mean of 5 kJ/mol (3.1%), and passes the marks that were set beforehand.", "check_of_the_search": "Of 139 random reactions that were searched again, with 2.5 times the effort and other random starts, 0 of 263 species and 2 of 32 saddles came out over 4 kJ/mol lower. The largest fall in a barrier was 41 kJ/mol (13%). The reaction enthalpies moved by a mean of 0.1 kJ/mol (0.04%). That leaves out 1 whose repeat hadn't ended.", "products_less_reactants": {"enthalpy_at_298_K_kJ_per_mol": {"ωB97M-V": 59.7, "PBE0-D3(BJ)": 58.1, "r²SCAN-D4": 59.9, "ωB97M(2)": 53.9, "CCSD(T)": 58.0}, "agreement": "The 5 values agree on its sign. They span 6 kJ/mol, or 10% of ωB97M-V's.", "its_parts_kJ_per_mol": {"ωB97M-V electronic energy": 67.0, "spin–orbit shift": 0.0, "PBE0-D3(BJ) zero-point energy": -8.6, "heating to 298 K": 1.3}, "PBE0-D3(BJ)_entropy_at_298_K_J_per_mol_K": 190, "ωB97M-V_Gibbs_energy_at_1_bar_kJ_per_mol": {"298 K": 3, "500 K": -37, "700 K": -76}, "D3(BJ)_dispersion's_part_of_PBE0's_value_kJ_per_mol": 23.9}, "ceilings_on_the_rate": {"method": "A rough ceiling, as no path was searched: the equilibrium constant, times the rate at which the two products would rejoin if every collision of hard spheres 5 Å across did so, and at most kT/h. A barrier to rejoining, a change of spin or the need to line up makes the real rate lower, perhaps by powers of ten. It's the forward rate alone, in the high-pressure limit, so a small molecule at a reactor's pressure can be far slower, and a surface far faster. The rates aren't checked against measurements, and an error of 10 kJ/mol changes one 8-fold at 300 °C. The methods share their entropies, whose error can be tenfold too, and isn't in the spread.", "200 °C": {"log10_of_the_rate_per_s": {"ωB97M-V": 12.9, "PBE0-D3(BJ)": 13.0, "r²SCAN-D4": 12.9, "ωB97M(2)": 13.0, "CCSD(T)": 13.0}, "spread_across_methods_in_powers_of_ten": 0.1, "at the cap that kT/h sets": ["PBE0-D3(BJ)", "ωB97M(2)", "CCSD(T)"], "in_ωB97M-V": {"set_by": "the products' parting", "ΔH_kJ_per_mol": 58, "log10_of_the_prefactor_of_exp(−ΔH/RT)_per_s": 19.3}}, "300 °C": "In every method it's at the cap that kT/h sets, 10^13.1 per s, so the energies don't limit it.", "400 °C": "In every method it's at the cap that kT/h sets, 10^13.1 per s, so the energies don't limit it."}, "species": [{"species": "[BMe2(OAc)]2", "name": "(acetato)dimethylborane dimer", "formula": "C8H18B2O4", "spin": "singlet", "starts_relaxed": {"by the learned potential": 88, "by DFT, until clearly higher": 3}, "in_PBE0-D3(BJ)": {"bonds_to_the_centre": [{"ligand": "Me", "count": 4, "distances_Å": {"B–C": 1.595}, "bond_order": 0.97, "relaxed_force_constant_N_per_m": 335, "ligand's_intrinsic_charge_e": -0.17}, {"ligand": "OAc", "count": 2, "binds": "bridging", "distances_Å": {"B–O": [1.544, 1.559]}, "sum_of_those_bonds'_orders": 1.38, "ligand's_intrinsic_charge_e": -0.05}], "angles_degrees": {"C–B–C": [116], "C–B–O": [104, 106, 111], "O–B–O": [109]}, "distance_between_the_centres_Å": 3.512, "bond_order_between_the_centres": 0.0, "centre's_charge_e": {"intrinsic": 0.4, "Bader": 2.12}, "dipole_moment_D": 1.44, "highest_filled_level_eV": -7.54, "orbital_gap_eV": 6.73, "zero_point_energy_kJ_per_mol": 692.6, "entropy_at_298_K_J_per_mol_K": 545, "strongest_harmonic_infrared_bands_[cm⁻¹,km/mol]": [[1032, 246], [1138, 162], [1333, 249], [1508, 704], [1700, 1005]], "atoms_Å": "B 0.000 0.000 0.000; C 0.361 0.419 -1.496; H 0.649 1.464 -1.624; H -0.488 0.235 -2.159; H 1.185 -0.199 -1.862; C -0.211 -1.558 0.269; H -0.445 -1.769 1.317; H -1.029 -1.953 -0.339; H 0.689 -2.121 0.013; O 1.115 0.443 0.972; C 1.848 1.475 0.956; C 3.304 1.254 1.186; O 1.466 2.653 0.771; H 3.825 2.192 1.349; H 3.436 0.582 2.033; H 3.715 0.748 0.309; B 0.099 3.387 0.921; C -0.497 3.770 -0.508; H -0.843 2.924 -1.103; H 0.250 4.300 -1.104; H -1.341 4.454 -0.382; C 0.412 4.600 1.908; H 0.807 4.261 2.870; H 1.145 5.282 1.471; H -0.493 5.179 2.110; O -0.875 2.468 1.687; C -1.644 1.557 1.260; C -3.039 1.571 1.785; O -1.343 0.653 0.449; H -3.571 0.663 1.518; H -3.014 1.705 2.866; H -3.554 2.440 1.367"}}, {"species": "BMe2(OAc)", "name": "(acetato)dimethylborane", "formula": "C4H9BO2", "spin": "singlet", "starts_relaxed": {"by the learned potential": 24, "by DFT, until clearly higher": 1}, "in_PBE0-D3(BJ)": {"bonds_to_the_centre": [{"ligand": "Me", "count": 2, "distances_Å": {"B–C": 1.576}, "bond_order": 0.99, "relaxed_force_constant_N_per_m": 365, "ligand's_intrinsic_charge_e": -0.16}, {"ligand": "OAc", "count": 1, "binds": "by 2 of its 2 possible donor atoms", "distances_Å": {"B–O": [1.615, 1.616]}, "sum_of_those_bonds'_orders": 1.21, "ligand's_intrinsic_charge_e": -0.16}], "angles_degrees": {"C–B–C": [122], "C–B–O": [112], "O–B–O": [80]}, "centre's_charge_e": {"intrinsic": 0.48, "Bader": 2.1}, "dipole_moment_D": 2.81, "highest_filled_level_eV": -8.4, "orbital_gap_eV": 7.86, "zero_point_energy_kJ_per_mol": 342.0, "entropy_at_298_K_J_per_mol_K": 367, "strongest_harmonic_infrared_bands_[cm⁻¹,km/mol]": [[1000, 104], [1096, 107], [1349, 113], [1607, 215], [1618, 168]], "atoms_Å": "B 0.000 0.000 0.000; C -0.614 1.022 1.031; H -0.719 0.557 2.015; H -0.010 1.924 1.152; H -1.614 1.330 0.716; C -0.710 -1.369 -0.326; H -0.821 -1.968 0.582; H -0.168 -1.971 -1.058; H -1.716 -1.195 -0.718; O 1.593 -0.180 0.203; C 1.686 0.437 -0.901; C 2.954 0.738 -1.596; O 0.533 0.736 -1.336; H 3.761 0.844 -0.875; H 3.193 -0.096 -2.260; H 2.847 1.637 -2.199"}}], "notes_on_the_results": {"remarks": ["The dimer is bridged by 2 OAc."]}, "run_times": ["search over shapes, conformers and spins, with the learned potential OrbMol-v2, 2 runs (16 to 32 atoms): 29 to 474 s each on 4 vCPUs (AMD EPYC).", "PBE0-D3(BJ) relaxations and vibrations, in the DFT code (32 atoms): 256 s on 16 vCPUs (AMD EPYC).", "single points in four functionals, with PBE0's charges and bond orders, in the DFT code (32 atoms): 183 s on 16 vCPUs (AMD EPYC).", "PBE0-D3(BJ) relaxations and vibrations, in the DFT code (16 atoms): 83 s on 8 vCPUs (AMD EPYC).", "single points in four functionals, with PBE0's charges and bond orders, in the DFT code (16 atoms): 57 s on 8 vCPUs (AMD EPYC).", "CCSD(T) in a triple-zeta basis, and MP2 in a quadruple-zeta one, in the DFT code (32 atoms): 46 s on one H200.", "CCSD(T) in a triple-zeta basis, and MP2 in a quadruple-zeta one, in the DFT code (16 atoms): 95 s on 16 vCPUs (AMD EPYC)."]}